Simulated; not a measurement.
{"title": "GeBr₂ leaving (*Ge)GeBr₃, on Ge(100)-(2×1), with one Br on each dimer atom (after 2 Br₂)", "sort": "elimination of a divalent product", "process": "chemical etching, by neutral molecules or atoms in a vacuum, with no ions, light or solvent", "equation": "(*Ge)GeBr₃ → *GeBr + GeBr₂(g)", "notation": "A star marks an atom that is bound to the rest of the solid, a dot a dangling bond, and (g) one molecule or atom in the gas.", "surface": "Ge(100)-(2×1), with one Br on each dimer atom. It was made from the H-ended face, with Br in place of each H. The surface had already been through (*Ge)₂(*GeBr)GeBr + Br₂(g) → (*Ge)₂GeBr₂ + *GeBr₂. Then came (*Ge)₂GeBr₂ + Br₂(g) → (*Ge)GeBr₃ + *GeBr. Each earlier step gave the lowest such product that a search found, whatever its barrier. Br82 also leans on Ge49, at 2.8 Å, which the site's formula leaves out.", "series": [{"series": "A surface atom hands back one end group and leaves with two (the atom's end groups: Br₃; the atom's bonds to the solid: 1; the earlier steps: 2 × Br₂; the group that moves: Br)", "what_changes": "the surface and its site", "here": "Ge(100)-(2×1), with one Br on each dimer atom; site 1; (*Ge)GeBr₃"}, {"series": "A surface atom hands back one end group and leaves with two (the surface: Ge(100)-(2×1), with one X on each dimer atom; the site: 1; the atom's end groups: X₃; the atom's bonds to the solid: 1; the earlier steps: 2 × X₂; the group that moves: X)", "what_changes": "the halogen X", "here": "Br"}], "method": {"slab": "The slab was cut from the bulk crystal, with 7 atomic layers and an H-capped back. The lowest 2 layers and their H are held. For this record DFT relaxed all but the 32 held atoms of the slab's 84 (Ge₅₆H₁₆Br₁₂), in a periodic cell of 11.31 by 11.31 Å at 90° (1.28 nm²) that is 27.5 Å high. The cell's sides and the held atoms' places were set beforehand, with our DFT code, another plane-wave PAW code.", "dft": "Plane-wave PAW DFT in VASP 6.6.1, with a cutoff of 500 eV, a 2×2 mesh of k-points shifted from Γ by 0.5 and 0.5 of a step, Gaussian smearing of 0.01 eV and a dipole correction. Each gas is one molecule in a box, at the same cutoff. The PAW datasets are VASP's Br_GW, Ge_GW, Ge_d and H_GW, whose projectors are applied in real space on slabs. Of an element's two, the one with the d shell as valence is for its atoms in the bonds that the search named, those that leave, those bound to N, O or F before the step, and a gas's. Structures were converged on r²SCAN+rVV10's own forces, to 0.045 eV/Å unless a doubt says otherwise, by our optimiser, in which a learned potential only chooses the next point. Each energy is then a single point from a fresh start, with its total moment held at a whole number. Where a closed shell on a slab had orbitals that polarise easily, or a narrow gap, a start with opposed moments was tried too, and a triplet if that won, if the gap was narrow or, in r²SCAN+rVV10, if one atom had filled and empty levels close together. A molecule with a small gap was tried at other total moments. Other methods began from r²SCAN+rVV10's moments, and on a slab kept an open shell's total. The lowest state is given, and that search can miss a lower one. The values in HSE06-D3(BJ), rev-vdW-DF2 and RPBE are such single points on r²SCAN+rVV10's structures, and not those methods' own minima or saddles. RPBE has no dispersion term, so can put a state that dispersion binds, as it does a large adsorbed molecule, far too high. Short launches in RPBE start each run, seed its spins, and print the charges of r²SCAN+rVV10's orbitals, which they then hold still. Their energies and forces, of which VASP can warn, aren't used. HSE06's exact exchange is on VASP's coarser grid (PRECFOCK = Fast), which by an estimate puts about 1% of such cases off by 0.02 to 0.05 eV, or over 10% of a small value.", "search": "Paths were searched with the potential PET-MAD (PET-MAD-S 1.6, learned from r²SCAN without spin), with D3(BJ) added. From 3 choices of reacting atoms it relaxed 112 poses with the bonds half made, tried to climb from 18 of them to saddles, and drove the bonds from 26 other starts, and found 10 paths, repeats included. 5 of the lowest paths were then tried in DFT. The record gives the lowest, preferring those without side reactions. Each saddle has a negative curvature in DFT, and was followed down on both sides. A lower path, or another reaction altogether, may exist. Beside those counts, a second search from 34 new starts, with another learned potential, offered DFT two further paths. The lowest product was also sought by a second search, from new starts.", "zero_point_terms": "They are harmonic, from the vibrations of 10 atoms at and around the reacting bonds, with all the others held. DFT's are from central differences of 0.03 Å, which soften the turning of an X–H, so that a free H₂'s or HF's reads up to about 200i cm⁻¹. "}, "known_errors": ["Against seven measured activation energies of eliminations from silanes, halodisilanes and germanes in the gas, r²SCAN+rVV10 with zero-point terms was off by 0.18 eV on average (8%), and missed our mark on the changes between like reactions (0.28 eV off, or about 100% of their mean size). On those molecules ωB97M-V (7%) and CCSD(T) (5%) met our marks. Taking SiF₂, SiCl₂, GeCl₂ or GeBr₂ out of a whole dimer on a perfect (100) terrace needed about twice the energy that their measured desorption temperatures imply (2.1 eV or 93% more, for an assumed prefactor of 10¹⁴ per second), which missed our mark, so a real face probably loses them by another route. These checks, and any counts of repeated searches, are from calculations in our DFT code, another code. The quickest 26 of 28 steps that were searched afresh in both codes had the same sort of outcome, though in one a search found only a part of the path. Their r²SCAN+rVV10 barriers and other energies differed by a mean 0.018 eV (under 2%), and by at most 0.05 eV but for two reaction energies (0.13 and 0.28 eV), whose searches probably found different products. The other 2 weren't compared.", "In a random 44 steps with a whole barrier, a harder search from another seed moved that by a mean 0.04 eV (3%), and lowered no highest saddle by over 0.05 eV, but in two it found only a barrier 0.3 or 0.5 eV (5 or 48%) higher. Of eight with a partial or stray path, it lowered one by 1.05 eV (75% of those barriers' mean). Of 11 with no barrier, it gave a saddle in one. ", "Energies are electronic ones, extrapolated to no smearing, with no zero-point, thermal or entropy terms and no spin–orbit coupling. They hold for this slab and coverage, and the slab's size wasn't varied for this case.", "A surface that earlier steps prepared may not be in its lowest form. ", "The earlier steps leave the group in a pit, where its neighbours' new atoms can press on it, and its leaving relieves that strain. "], "doubts": ["Some of these results are doubtful; see the notes after them."], "reacting_bonds": {"mechanism_searched": "The reacting Ge atom hands Br to the Ge atom below it, and leaves.", "site_and_mechanism": "directly", "bonds_to_form": ["Ge42–Br81"], "bonds_to_break": ["Ge49–Br81", "Ge49–Ge42"]}, "outcome": "Two saddles were found on the path. On its path the group first parts from its back bond, and only then hands over its Br.", "values": [{"quantity": "barrier", "definition": "The energy of saddle 2 less that of intermediate 2. It's the path's largest rise from a minimum to a later saddle.", "eV": {"r²SCAN+rVV10": 0.7, "HSE06-D3(BJ)": 0.81, "rev-vdW-DF2": 0.57, "RPBE": 0.98}, "agreement": "The slab's 3 methods with dispersion span 0.24 eV, or 34% of r²SCAN+rVV10's value.", "zero_point_term_to_add_eV": {"r²SCAN+rVV10": -0.02}}, {"quantity": "reverse barrier", "definition": "The energy of saddle 1 less that of intermediate 2. It's the largest such rise on the way back from the path's end.", "eV": {"r²SCAN+rVV10": 1.11, "HSE06-D3(BJ)": 1.05, "rev-vdW-DF2": 1.1, "RPBE": 2.21}, "agreement": "The slab's 3 methods with dispersion span 0.06 eV, or 5% of r²SCAN+rVV10's value.", "zero_point_term_to_add_eV": {"r²SCAN+rVV10": 0.0}}, {"quantity": "reaction energy", "definition": "The energy of the products apart less that of the surface before the step. It's negative where the step releases energy. The surface after is the lowest of 2 relaxed forms.", "eV": {"r²SCAN+rVV10": -0.22, "HSE06-D3(BJ)": 0.07, "rev-vdW-DF2": -0.38, "RPBE": -2.09}, "agreement": "The slab's 3 methods with dispersion disagree on the sign, and span 0.45 eV, or 205% of r²SCAN+rVV10's value. RPBE, without dispersion, has the same sign as r²SCAN+rVV10.", "zero_point_term_to_add_eV": {"r²SCAN+rVV10": -0.03}}, {"quantity": "reaction energy before anything leaves", "definition": "The energy of the path's end less that of the surface before the step.", "eV": {"r²SCAN+rVV10": -0.72, "HSE06-D3(BJ)": -0.59, "rev-vdW-DF2": -0.86, "RPBE": -1.97}, "agreement": "The slab's 3 methods with dispersion agree on the sign, and span 0.27 eV, or 38% of r²SCAN+rVV10's value. RPBE, without dispersion, has the same sign as r²SCAN+rVV10.", "zero_point_term_to_add_eV": {"r²SCAN+rVV10": -0.03}}, {"quantity": "desorption energy of what leaves", "definition": "The energy of the products apart less that of the path's end. It includes the surface's relaxation afterwards, and no barrier to it was searched for.", "eV": {"r²SCAN+rVV10": 0.5, "HSE06-D3(BJ)": 0.66, "rev-vdW-DF2": 0.48, "RPBE": -0.12}, "agreement": "The slab's 3 methods with dispersion agree on the sign, and span 0.18 eV, or 36% of r²SCAN+rVV10's value. RPBE, without dispersion, has the opposite sign to r²SCAN+rVV10.", "zero_point_term_to_add_eV": {"r²SCAN+rVV10": 0.0}}], "notes": ["Where two minima follow each other on the path, the saddle between them wasn't located. They can differ in conformation or in bonding.", "A separate search over sites and conformers found no product of this equation alone that lies more than 0.05 eV below this path's."], "states": {"about": "All of these are r²SCAN+rVV10's, unless a key names another method. An atom's number is its place in the cell, and a bonded neighbour is any atom within about 1.3 times the sum of the covalent radii, which at a saddle can be a mere contact. Energies count from the surface before the step, with any arriving gas far away. An imaginary wavenumber is from DFT's curvature along a direction that the optimiser's model gave, so its size is roughly a lower limit. A slab's gap and edges are those of the whole thin slab at its k-points, surface states and underside included, so they aren't the material's own. Those points omit Γ, so they can overstate even the slab's gap, and serve only to compare states. Where a molecule has no bound empty level, its LUMO is a state of its box. The dipole is the whole cell's, and is positive where its positive end is on top. Bader's charges are left out where their basins were doubtful, and on a slab with covalent bonds between like atoms, where their signs can mislead. Hirshfeld's are on another scale, and are usually several times smaller. ", "in_order": [{"state": "the surface before the step", "is": "a minimum", "energy_eV": 0.0, "lengths_Å": {"Ge42–Br81": 3.9, "Ge49–Br81": 2.35, "Ge49–Ge42": 2.63}, "bonded_neighbours_Å": {"Ge42": "Ge50 2.49, Ge37 2.53, Ge34 2.57, Ge49 2.63", "Ge49": "Br73 2.35, Br81 2.35, Br83 2.36, Br82 2.85, Br84 2.91, Ge42 2.63", "Br81": "Ge49 2.35"}, "hirshfeld_charges_e": {"Ge42": 0.03, "Ge49": 0.2, "Br81": -0.09}, "gap_eV": {"r²SCAN+rVV10": 1.08, "HSE06-D3(BJ)": 1.45}, "band_edges_from_the_vacuum_eV": {"r²SCAN+rVV10": {"highest_filled": -6.26, "lowest_empty": -5.19}, "HSE06-D3(BJ)": {"highest_filled": -6.49, "lowest_empty": -5.04}}, "dipole_e_Å": -1.03}, {"state": "the path's start", "is": "a minimum", "energy_eV": 0.0, "lengths_Å": {"Ge42–Br81": 3.89, "Ge49–Br81": 2.35, "Ge49–Ge42": 2.62}}, {"state": "saddle 1", "is": "a saddle", "energy_eV": 0.21, "lengths_Å": {"Ge42–Br81": 4.1, "Ge49–Br81": 2.34, "Ge49–Ge42": 2.88}, "angles_deg": {"Ge49–Br81–Ge42": 43, "Ge49–Ge42–Br81": 34}, "bonded_neighbours_Å": {"Ge42": "Ge50 2.47, Ge34 2.62, Ge37 2.64, Ge49 2.88", "Ge49": "Br73 2.32, Br81 2.34, Br83 2.35, Ge42 2.88", "Br81": "Ge49 2.34"}, "hirshfeld_charges_e": {"Ge42": 0.07, "Ge49": 0.2, "Br81": -0.1}, "gap_eV": {"r²SCAN+rVV10": 0.73, "HSE06-D3(BJ)": 1.07}, "dipole_e_Å": -1.13}, {"state": "intermediate 1", "is": "a minimum", "energy_eV": -0.69, "lengths_Å": {"Ge42–Br81": 6.62, "Ge49–Br81": 2.38, "Ge49–Ge42": 5.4}, "other_bonds_since_the_reactants": "Ge42–Br84 formed, and Ge49–Br82 and Ge49–Br84 parted"}, {"state": "intermediate 2", "is": "a minimum", "energy_eV": -0.9, "lengths_Å": {"Ge42–Br81": 4.76, "Ge49–Br81": 2.26, "Ge49–Ge42": 5.51}, "bonded_neighbours_Å": {"Ge42": "Ge50 2.43, Ge34 2.51, Ge37 2.53", "Ge49": "Br81 2.26, Br73 2.27, Br83 2.28, Br74 2.35", "Br81": "Ge49 2.26"}, "hirshfeld_charges_e": {"Ge42": -0.02, "Ge49": 0.32, "Br81": -0.04}, "gap_eV": {"r²SCAN+rVV10": 0.95, "HSE06-D3(BJ)": 1.33}, "dipole_e_Å": -0.49, "other_bonds_since_the_reactants": "Ge49–Br74 formed, and Ge49–Br82 and Ge49–Br84 parted"}, {"state": "saddle 2", "is": "a saddle", "energy_eV": -0.2, "lengths_Å": {"Ge42–Br81": 2.77, "Ge49–Br81": 2.45, "Ge49–Ge42": 4.85}, "angles_deg": {"Ge49–Br81–Ge42": 136, "Ge49–Ge42–Br81": 20}, "bonded_neighbours_Å": {"Ge42": "Ge50 2.49, Ge34 2.51, Ge37 2.56, Br81 2.77", "Ge49": "Br73 2.32, Br83 2.35, Br81 2.45, Br74 2.57", "Br81": "Ge49 2.45, Ge42 2.77"}, "hirshfeld_charges_e": {"Ge42": 0.03, "Ge49": 0.28, "Br81": -0.06}, "gap_eV": {"r²SCAN+rVV10": 0.83, "HSE06-D3(BJ)": 1.07}, "dipole_e_Å": -0.86, "other_bonds_since_the_reactants": "Ge49–Br74 formed, and Ge49–Br82 and Ge49–Br84 parted"}, {"state": "the path's end", "is": "a minimum", "energy_eV": -0.72, "lengths_Å": {"Ge42–Br81": 2.57, "Ge49–Br81": 3.37, "Ge49–Ge42": 5.42}, "bonded_neighbours_Å": {"Ge42": "Ge34 2.48, Ge50 2.49, Ge37 2.61, Br81 2.57, Br84 2.68", "Ge49": "Br83 2.36, Br73 2.37", "Br81": "Ge42 2.57"}, "hirshfeld_charges_e": {"Ge42": 0.11, "Ge49": 0.25, "Br81": -0.13}, "gap_eV": {"r²SCAN+rVV10": 1.12, "HSE06-D3(BJ)": 1.46}, "dipole_e_Å": -1.3, "other_bonds_since_the_reactants": "Ge42–Br84 formed, and Ge49–Br82 and Ge49–Br84 parted"}, {"state": "the surface after the step", "is": "a minimum", "lengths_Å": {"Ge42–Br81": 2.39}, "bonded_neighbours_Å": {"Ge42": "Br81 2.39, Ge34 2.42, Ge37 2.42, Ge50 2.44", "Br81": "Ge42 2.39, Ge41 2.72"}, "hirshfeld_charges_e": {"Ge42": 0.06, "Br81": 0.01}, "gap_eV": {"r²SCAN+rVV10": 1.13, "HSE06-D3(BJ)": 1.45}, "band_edges_from_the_vacuum_eV": {"r²SCAN+rVV10": {"highest_filled": -6.08, "lowest_empty": -4.96}, "HSE06-D3(BJ)": {"highest_filled": -6.32, "lowest_empty": -4.86}}, "dipole_e_Å": -0.93, "other_bonds_since_the_reactants": "Ge41–Br81 formed"}, {"state": "the leaving gas", "is": "a molecule of GeBr₂", "bonded_neighbours_Å": {"Ge49": "Br73 2.34, Br83 2.34"}, "hirshfeld_charges_e": {"Ge49": 0.31}, "homo_lumo_gap_eV": {"r²SCAN+rVV10": 3.19, "HSE06-D3(BJ)": 3.88}}]}, "structures": {"about": "Positions in Å of the reacting groups and the atoms that hold them, with the vacuum along +z. The minima and saddles are r²SCAN+rVV10's. The slab is periodic in its plane, so two bonded atoms may be printed a cell apart.", "the path's start": "Ge34 5.72 8.41 12.89; Ge37 8.43 5.70 12.66; Ge42 7.23 7.04 14.45; Ge49 6.56 6.45 16.91; Ge50 9.31 8.03 15.40; Br73 6.24 8.76 17.11; Br74 9.71 9.04 17.46; Br81 8.61 5.81 17.88; Br82 6.44 3.65 16.33; Br83 5.18 5.80 18.71; Br84 4.10 5.97 15.41", "saddle 1": "Ge34 5.74 8.41 12.89; Ge37 8.36 5.73 12.79; Ge42 7.17 7.15 14.68; Ge49 6.70 6.63 17.47; Ge50 9.37 8.01 15.42; Br73 6.62 8.63 18.64; Br74 9.85 8.94 17.48; Br81 8.70 5.63 18.17; Br82 6.53 3.70 16.31; Br83 5.08 5.52 18.76; Br84 4.30 5.95 15.29", "saddle 2": "Ge34 5.76 8.45 12.75; Ge37 8.39 5.69 12.62; Ge42 7.04 7.01 14.36; Ge49 7.42 8.38 19.00; Ge50 9.19 7.90 15.23; Br73 7.91 6.44 20.19; Br74 9.52 8.72 17.55; Br81 6.28 7.78 16.91; Br82 7.23 4.29 16.76; Br83 7.56 10.23 20.45; Br84 4.21 5.69 15.60", "the path's end": "Ge34 5.69 8.57 12.69; Ge37 8.33 5.68 12.64; Ge42 7.14 7.32 14.27; Ge49 6.78 8.51 19.55; Ge50 9.27 7.87 15.44; Br73 5.98 6.27 19.46; Br74 9.33 8.38 17.72; Br81 6.11 8.60 16.25; Br82 7.57 4.29 17.07; Br83 8.32 8.35 21.33; Br84 5.16 5.76 15.17"}, "notes_on_the_results": {"doubts": ["The layer is crowded, with a Br of the reacting atom 3.12 Å from another atom's, and the energies include that strain or its relief.", "By intermediate 1, Ge49–Br82 and Ge49–Br84 parted too. The equation doesn't show that, and the energies include it.", "A lower electronic state turned up at intermediate 1, and was relaxed there. The path itself was followed in a higher one.", "In intermediate 1 the slab has no gap over its k-points, as where a carrier spreads through it, so its total moment is only the one that was imposed. "]}, "run_times": ["r²SCAN+rVV10 relaxation in VASP, with the learned potential PET-MAD choosing the steps (80 atoms): 640 s on 16 vCPUs (AMD EPYC).", "r²SCAN+rVV10 single point in VASP, after a rough start in RPBE, 20 runs (80 to 84 atoms): 353 to 2,629 s each on 32 vCPUs (AMD EPYC, Intel Xeon).", "search for the lowest product with the learned potential PET-MAD and D3(BJ), 3 runs (82 to 84 atoms): 116 to 221 s each on 16 vCPUs (AMD EPYC, Intel Xeon).", "r²SCAN+rVV10 relaxation in VASP, with the learned potential PET-MAD choosing the steps, 13 runs (80 to 84 atoms): 346 to 2,029 s each on 32 vCPUs (AMD EPYC, Intel Xeon).", "r²SCAN+rVV10 relaxation of a molecule in VASP, with the learned potential PET-MAD choosing the steps, 2 runs (2 to 3 atoms): 166 to 223 s each on 8 vCPUs (AMD EPYC, Intel Xeon).", "r²SCAN+rVV10 single point of a molecule in VASP, after a rough start in RPBE, 2 runs (2 to 3 atoms): 192 to 199 s each on 8 vCPUs (AMD EPYC, Intel Xeon).", "relaxations with the learned potential PET-MAD and D3(BJ) (84 atoms): 308 s on 8 vCPUs (AMD EPYC).", "search for the step's paths with the learned potential PET-MAD and D3(BJ) (84 atoms): 4,444 s on 16 vCPUs (AMD EPYC).", "starts for a second search with the learned potential PET-MAD and D3(BJ) (84 atoms): 225 s on 8 vCPUs (Intel Xeon).", "searches for saddles and their ends with a learned potential, and not DFT (84 atoms): 171 s on one shared H100.", "single points on a second search's paths with the learned potential PET-MAD and D3(BJ) (84 atoms): 51 s on 4 vCPUs (Intel Xeon).", "r²SCAN+rVV10 search for saddles and their ends in VASP, with the learned potential PET-MAD choosing the steps (84 atoms): 11,139 s on 32 vCPUs (Intel Xeon).", "first guesses at the step's saddles with the learned potential PET-MAD and D3(BJ) (84 atoms): 202 s on 16 vCPUs (Intel Xeon).", "relaxations with a learned potential, and not DFT (81 atoms): 10 s on one shared H100.", "checks of the proposed structures with the learned potential PET-MAD and D3(BJ) (84 atoms): 20 s on 8 vCPUs (Intel Xeon).", "rev-vdW-DF2 single point of a molecule in VASP, after a rough start in RPBE (3 atoms): 120 s on 8 vCPUs (Intel Xeon).", "RPBE single point of a molecule in VASP, after a rough start in RPBE (3 atoms): 63 s on 8 vCPUs (Intel Xeon).", "HSE06-D3(BJ) single point of a molecule in VASP, after a rough start in RPBE (3 atoms): 87 s on 8 vCPUs (Intel Xeon).", "rev-vdW-DF2 single point in VASP, after a rough start in RPBE, 6 runs (81 to 84 atoms): 711 to 1,097 s each on 16 vCPUs (AMD EPYC, Intel Xeon).", "RPBE single point in VASP, after a rough start in RPBE, 6 runs (81 to 84 atoms): 506 to 850 s each on 16 vCPUs (AMD EPYC, Intel Xeon).", "HSE06-D3(BJ) single point in VASP, after a rough start in RPBE, 6 runs (81 to 84 atoms): 1,083 to 5,377 s each on 32 vCPUs (AMD EPYC, Intel Xeon).", "r²SCAN+rVV10 force constants by finite differences in VASP, 6 runs (81 to 84 atoms): 5,135 to 7,210 s each on 32 vCPUs (AMD EPYC, Intel Xeon).", "r²SCAN+rVV10 force constants by finite differences in VASP (3 atoms): 498 s on 8 vCPUs (AMD EPYC)."]}